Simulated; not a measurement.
{"guest": "Pd", "face": "Rh(100)", "about": "Pd in place of Rh, from the face inwards. That bears on whether it gathers at the face of a growing film of Rh, or is buried in it.", "method": "Plane-wave PAW DFT in VASP 6.6.1, with its usual datasets at 450 eV. rev-vdW-DF2 made the structures, from the proposals of the learned potential PET-MAD. RPBE, BEEF-vdW and r²SCAN+rVV10 are single points on those, with all lengths scaled to each one's own lattice. The face is an ideal one, in a small cell with no other defect, and energies are electronic unless they say otherwise. The slab is Rh48, 9.4 Å thick with its lowest 16 atoms held, in a cell of 0.58 nm² by 23 Å. Its k-mesh is 3×3 for structures and 5×5 for energies, which are extrapolated from a Gaussian smearing of 0.2 eV, and have a dipole correction. The slab's runs have no spin, and each state was tested for a magnet from one start in rev-vdW-DF2. Against rev-vdW-DF2's, lengths are +1.2% in RPBE, +1.2% in BEEF-vdW, -0.3% in r²SCAN+rVV10. The guest is counted from solid Pd, and the atom that it replaces from solid Rh.", "search": "One Rh atom was replaced in each of 3 of its planes. At each site, PET-MAD relaxed 32 starts up to 1.5 Å off the site, and DFT the lowest one or two that stayed within 2.4 Å of it and left the other atoms on theirs. Any structure in which whole planes of the film had slid was set aside, even if lower, since these values are for the unfaulted film. The guest may be lower between the atoms, on top of the face, or where a neighbour has filled the site, none of which is sought here, and nor is any barrier.", "known_errors": ["Our check against measurements, mostly quoted ones, had only lone atoms in pure metals, with no halogen and only two on a lattice site. It added the interstitials' zero-point energies. For the deepest H's energy against the enthalpy of solution in the bulk, in 14 cases (H), rev-vdW-DF2 was off by a mean 0.11 eV (24% of their mean size), and by 21% in the changes between them, which met our mark. The first figure is 42% in RPBE, 52% in BEEF-vdW and 23% in r²SCAN+rVV10. For the face's state against the deepest, beside the enthalpy of segregation, in 15 cases (C, S, Si and H), rev-vdW-DF2 was off by a mean 0.29 eV (23% of their mean size), and by 56% in the changes between them, which missed our mark. The first figure is 25% in RPBE, 25% in BEEF-vdW and 30% in r²SCAN+rVV10. Those on a lattice site were off by 0.70 eV (50%) and 0.75 eV (79%), against measurements that we had marked beforehand as weak.", "In random samples, the differences between a case's states and tops moved by a mean 0.01 eV (1% of their mean size) and at most 0.10 eV, in 174 cases, with two more k-points each way in rev-vdW-DF2. Lone atoms' formation energies then moved by a mean 0.01 eV (1% of their mean size) and at most 0.14 eV, in 171 cases. The Bader charges' grid wasn't tested.", "Our DFT code, a second code with its own datasets, differed on the energies between states and tops by a mean 0.02 eV (1% of their mean size) and at most 0.14 eV, in 122 cases, and in r²SCAN+rVV10 by a mean 0.02 eV (1% of their mean size) and at most 0.15 eV, in 122 cases. It didn't repeat the formation energies.", "On lattice sites, a larger slab moved those differences in rev-vdW-DF2 by a mean 0.11 eV (13% of their mean size) and at most 0.53 eV, in 18 cases, and the formation energies by a mean 0.09 eV (5% of their mean size) and at most 0.59 eV, in 20 cases.", "Between the atoms, a larger slab moved those differences in rev-vdW-DF2 by a mean 0.08 eV (4% of their mean size) and at most 0.37 eV, in 9 cases, and the formation energies by a mean 0.05 eV (4% of their mean size) and at most 0.20 eV, in 9 cases.", "With three times the starts, on the same potential, 1 of 119 states and 1 of 15 tops were new or over 0.05 eV lower."], "sites": [{"site_under_the_outermost_atoms_Å": 0.0, "the_guest_lies": "in the site", "formation_energy_eV": {"rev-vdW-DF2": -0.29, "RPBE": -0.29, "BEEF-vdW": -0.28, "r²SCAN+rVV10": -0.3, "range": "0.02 eV, 7% of their mean size", "signs": "agree"}, "energy_over_that_at_3.7_Å_eV": {"rev-vdW-DF2": -0.56, "RPBE": -0.57, "BEEF-vdW": -0.58, "r²SCAN+rVV10": -0.59, "range": "0.03 eV, 5% of their mean size", "signs": "agree"}, "in_rev-vdW-DF2": {"move_off_the_site_Å": 0.12, "height_over_the_clean_face's_outermost_atoms_Å": 0.12, "nearest_neighbours_Å": {"Rh": [2.73, 2.73, 2.73, 2.73, 2.73, 2.73, 2.73, 2.73]}, "bader_charge_e": -0.11, "largest_move_of_a_film_atom_Å": 0.04, "it_and_its_neighbours_Å": "Pd 0.00 0.00 0.12; Rh -1.90 0.00 -1.83; Rh 0.00 1.90 -1.83; Rh 0.00 -1.90 -1.83; Rh 1.90 0.00 -1.83; Rh 1.93 -1.93 0.00; Rh -1.93 1.93 0.00; Rh 1.93 1.93 0.00; Rh -1.93 -1.93 0.00"}}, {"site_under_the_outermost_atoms_Å": 1.8, "the_guest_lies": "in the site", "formation_energy_eV": {"rev-vdW-DF2": 0.36, "RPBE": 0.37, "BEEF-vdW": 0.37, "r²SCAN+rVV10": 0.39, "range": "0.03 eV, 8% of their mean size", "signs": "agree"}, "energy_over_that_at_3.7_Å_eV": {"rev-vdW-DF2": 0.09, "RPBE": 0.09, "BEEF-vdW": 0.07, "r²SCAN+rVV10": 0.09, "range": "0.02 eV, of values near zero", "signs": "agree"}, "in_rev-vdW-DF2": {"move_off_the_site_Å": 0.01, "height_over_the_clean_face's_outermost_atoms_Å": -1.84, "nearest_neighbours_Å": {"Rh": [2.67, 2.67, 2.67, 2.67, 2.7, 2.7, 2.7, 2.7, 2.71, 2.71, 2.71, 2.71]}, "bader_charge_e": -0.04, "largest_move_of_a_film_atom_Å": 0.02, "it_and_its_neighbours_Å": "Pd 0.00 0.00 -1.84; Rh 0.00 1.91 0.01; Rh -1.91 0.00 0.01; Rh 0.00 -1.91 0.01; Rh 1.91 0.00 0.01; Rh -1.92 0.00 -3.74; Rh 0.00 -1.92 -3.74; Rh 0.00 1.92 -3.74; Rh 1.92 0.00 -3.74; Rh -1.91 1.91 -1.82; Rh -1.91 -1.91 -1.82; Rh 1.91 1.91 -1.82; Rh 1.91 -1.91 -1.82"}}, {"site_under_the_outermost_atoms_Å": 3.7, "the_guest_lies": "in the site", "formation_energy_eV": {"rev-vdW-DF2": 0.27, "RPBE": 0.28, "BEEF-vdW": 0.3, "r²SCAN+rVV10": 0.29, "range": "0.03 eV, 11% of their mean size", "signs": "agree"}, "in_rev-vdW-DF2": {"move_off_the_site_Å": 0.0, "height_over_the_clean_face's_outermost_atoms_Å": -3.73, "nearest_neighbours_Å": {"Rh": [2.71, 2.71, 2.71, 2.71, 2.71, 2.71, 2.71, 2.71, 2.72, 2.72, 2.72, 2.72]}, "bader_charge_e": -0.1, "largest_move_of_a_film_atom_Å": 0.02, "it_and_its_neighbours_Å": "Pd 0.00 0.00 -3.73; Rh 0.00 1.91 -1.81; Rh -1.91 0.00 -1.81; Rh 0.00 -1.91 -1.81; Rh 1.91 0.00 -1.81; Rh -1.92 -1.92 -3.73; Rh -1.92 1.92 -3.73; Rh 1.92 -1.92 -3.73; Rh 1.92 1.92 -3.73; Rh 0.00 -1.92 -5.66; Rh 1.92 0.00 -5.66; Rh -1.92 0.00 -5.66; Rh 0.00 1.92 -5.66"}}], "run_times": ["rev-vdW-DF2 single points on a crystal at several volumes in VASP, 2 runs (1 atoms): 361 to 374 s each on 16 vCPUs (AMD EPYC).", "RPBE single points on a crystal at several volumes in VASP, 2 runs (1 atoms): 25 to 28 s each on 16 vCPUs (AMD EPYC, Intel Xeon).", "BEEF-vdW single points on a crystal at several volumes in VASP, 2 runs (1 atoms): 225 to 242 s each on 16 vCPUs (Intel Xeon).", "r²SCAN+rVV10 single points on a crystal at several volumes in VASP, 2 runs (1 atoms): 82 to 84 s each on 16 vCPUs (AMD EPYC).", "a search with the learned potential PET-MAD, 4 runs (48 atoms): 33 to 43 s each on 16 vCPUs (AMD EPYC, Intel Xeon).", "rev-vdW-DF2 relaxation of a slab in VASP, with the learned potential PET-MAD choosing the steps, 5 runs (48 atoms): 621 to 1,029 s each on 16 vCPUs (AMD EPYC, Intel Xeon).", "rev-vdW-DF2 single point on a slab in VASP, with Bader's charges by critic2, 4 runs (48 atoms): 899 to 1,247 s each on 16 vCPUs (AMD EPYC).", "RPBE, BEEF-vdW and r²SCAN+rVV10 single points on a slab in VASP, 4 runs (48 atoms): 4,016 to 4,822 s each on 16 vCPUs (AMD EPYC, Intel Xeon).", "rev-vdW-DF2 test for spin in VASP, 4 runs (48 atoms): 1,390 to 4,755 s each on 16 vCPUs (AMD EPYC, Intel Xeon)."]}